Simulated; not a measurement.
{"formula": "Pt0.75Ni0.25Ge", "space_group": "Pnma", "property": "random alloy", "of": {"alloy": "Pt1-xNixGe", "x": 0.25}, "method": {"name": "r²SCAN on a special quasirandom cell of 64 atoms, at 0 K and without the entropy of mixing", "program": "The DFT code, and icet 4.0 for the arrangement", "known_error": "We have no test on such alloys, and in our tests on eight alloys of two metals, the mixing energy missed the measured or fitted one by 17 meV per atom on average, and by 48 in Cu–Au."}, "notes": ["Neither end member was found to have moments, and the cell was calculated without spin.", "The formation energy is relative to fcc Pt, ferromagnetic fcc Ni and diamond Ge."], "structure": {"cell": {"a": 5.647, "b": 3.658, "c": 6.077}, "sites": [[{"Pt": 0.75, "Ni": 0.25}, "4c", 0.0013, 0.25, 0.1932], ["Ge", "4c", 0.3133, 0.25, 0.9137]], "relaxed_in": "r²SCAN", "starting_structure": "one between the relaxed PtGe and NiGe, both begun in the structure of PtGe, which is a measured one from the Crystallography Open Database"}, "values": {"mixing_energy_meV_per_atom": 4.1, "interaction_parameter_eV_per_shared_site": 0.044, "formation_energy_eV_per_atom": -0.415, "density_g_per_cm3": 12.36, "volume_Å3_per_atom": 15.69, "volume_above_vegards_law_percent": 0.6}, "ground_state": {"method": "r²SCAN", "program": "dft", "energy_above_hull_meV_per_atom": 9}, "notes_on_the_results": {"notes": ["Among measured and predicted phases the hull is of PtGe (Pnma) and NiPtGe2 (P2_1/m), and lies 5 meV per atom below the end members in this structure, from which the mixing energy is taken.", "The mixing energy takes the end members on the cell's own k-points, and would be 4.8 meV per atom with them on their usual meshes. In our tests on small cells of metals, the k-points left errors of up to 4 meV per atom in the mixing energy.", "The structure is the supercell's average, in PtGe's symmetry, and the atoms lie up to 0.15 Å from its sites. A learned potential took the relaxation's first steps, and DFT finished it.", "Another structure of this formula, one from OQMD in space group Pm, lies 3 meV per atom below the crystal, which counts as a tie, and has nearly the same volume."]}, "run_times": {"this_property": ["r²SCAN single point, 5 runs (8 atoms): from 9 s (72 k-points, spin-polarised) to 44 s (648 k-points) on 4 vCPUs, summing to 2.0 min.", "r²SCAN relaxation, 2 runs (8 atoms): 8 s (300 k-points, 5 steps) and 10 s (648 k-points, 4 steps) on 16 vCPUs (AMD EPYC).", "r²SCAN single point with band energies (8 atoms, 350 k-points, bands at 271 k-points): 10 s on 16 vCPUs (AMD EPYC).", "r²SCAN single point with density of states (8 atoms, 160 k-points, 1,280-point k-mesh for the density of states): 13 s on 4 vCPUs (AMD EPYC).", "r²SCAN+SOC single point with density of states (8 atoms, 160 k-points, 1,280-point k-mesh for the density of states): 25 s on 16 vCPUs (AMD EPYC).", "The learned potential PET-OMat, first guess at the structure, which DFT may not use (8 atoms): 11 s on 4 vCPUs (AMD EPYC).", "r²SCAN single point, 7 runs (8 atoms): from 8 s (320 k-points, light settings) to 31 s (1,000 k-points) on 4 vCPUs (AMD EPYC), summing to 1.9 min.", "r²SCAN single point (64 atoms, 5×5×5 k-mesh): 4.8 min on 16 vCPUs (AMD EPYC).", "r²SCAN relaxation, 3 runs: from 8 s (8 atoms, 350 k-points, 6 steps) to 5.5 min (64 atoms, 48 k-points, 6 steps) on 16 vCPUs (AMD EPYC), summing to 5.9 min.", "r²SCAN single point with band energies (8 atoms, 400 k-points, bands at 345 k-points): 6 s on 16 vCPUs (AMD EPYC).", "The learned potential PET-MAD, relaxations of the shaken end members, with the choice of their supercell (64 atoms): 46 s on 4 vCPUs (AMD EPYC).", "icet and the learned potential PET-MAD, search for a special quasirandom structure, and its relaxation to start DFT from (64 atoms): 48 s on 4 vCPUs (AMD EPYC).", "Together these used 3.5 vCPU-hours.", "Of these, the runs added for a random alloy's supercell (methods run: r²SCAN, a learned potential) used 3.4 vCPU-hours.", "A calculation may also rest on runs that weren't added for it.", "Its runs, timed or not, include those on its pure end members."]}}